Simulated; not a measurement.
{"subject": "A step of wet etching: the Si–Si bond of SiH₂(OH)–Si(SiH₃)(GeH₃)₂, attacked in water by OH⁻, with 3 further water molecules", "context": "The cluster is a free molecule that stands for one site of SiGe, with no lattice to hold it. The etchant is met in TMAH, KOH and ammonia baths. Clusters and etchants are crossed systematically, so this needn't be a workable etch, and one step's rate isn't a film's etch rate.", "cluster_smiles": "O[SiH2:1][Si:2]([SiH3])([GeH3])[GeH3]", "etchant_smiles": "[OH-:3]", "numbered_atoms": "1 is the centre, 2 leaves it, and 3 or an atom like it attacks. Protons on N, O, S and halogens are free to move, so the names are of the starting forms.", "total_charge": -1, "method": {"search": "A learned potential (OrbMol-v2), with a correction for the solvent that we fitted to DFT, searched at random for the complexes, intermediates and saddles, with protons passing directly or by way of the other molecules. It kept only paths on which the named etchant breaks the named bond, though a water may bind the centre too, and which leave the cluster's other bonds whole. So an attack by another of the molecules, on another bond or on a capping group may be faster. Most of that search ran on a quicker network that we taught to copy the potential, which then refined the lowest. All structures are closed shells, so no path by way of radicals, or of the solid's own electrons and holes, was searched.", "structures_and_vibrations": "B3LYP-D4 in PySCF, in a C-PCM continuum of water with SMD's radii (but at least 2 Å for metals), then converged the lowest candidates, followed each saddle downhill to both its ends by relaxations in short steps, and gave the vibrations, by differences of its forces. Its basis is def2-SVP on H to F, and def2-TZVP on heavier atoms without the main groups' f functions, with diffuse functions on N, chalcogens and halogens. Every structure, vibration and energy here is from DFT or beyond. ", "energies": "Final energies are single points by PySCF, in the def2-TZVPD basis with density fitting, in SMD's continuum of water at 25 °C, with SMD18's radii for Br and I and at least 2 Å for each metal. Elements past Kr have def2's scalar-relativistic core potentials, and there is no other relativity, no spin–orbit coupling and no counterpoise correction. The second continuum is C-PCM, with 1.2 times the van der Waals radii (1.32 Å for H, and at least 2.4 Å for metals) and no surface tensions. The values in a vacuum are on the same structures. There most ions with two or more negative charges don't bind their last electrons, which only the basis holds in. CCSD(T) is a composite estimate of its basis limit in a vacuum, with ωB97M-V's solvation energy added: Hartree–Fock in quadruple zeta, MP2's correlation extrapolated from triple and quadruple zeta (both by PySCF), and Psi4's DLPNO-CCSD(T) less its local MP2 in triple zeta, with its normal cut-offs, but for a tight one on pairs and looser ones on triples. The bases are jun-cc-pV(n+d)Z for H, B to F and Al to Cl, cc-pwCVnZ for the d block, and aug-cc-pwCVnZ less its highest diffuse shell for the heavier p block, with core potentials from Cu on. The d block's outer cores and the heavier p block's d shells are correlated, and other cores are frozen. On 14 small reactions of ours, the local approximation was 0.014 eV (0.6% of their mean size) from canonical CCSD(T) on average, and at most 0.04 eV (3%), and bound every complex a little too weakly.", "charges_and_bond_orders": "Charges, Wiberg's bond orders (both in intrinsic atomic orbitals) and frontier levels are ωB97M-V's in SMD. Atoms are numbered by their lines in that point's own structure, and angles are in degrees.", "free_energies": "A free energy adds to each method's energy the zero-point and thermal terms of a rigid rotor and harmonic oscillator, with Grimme's free-rotor entropy for soft modes, at 1 mol/L. Each state is the lowest arrangement that was found for it, with no symmetry number or entropy of conformers, so values are for one bond. Changes of conformer and of hydrogen bonds, the moves of protons away from an intermediate's centre or within the reactants' and products' complexes, and a metal's uptake of water are all taken to be fast.", "barriers_and_rates": "The barrier is the largest rise in free energy along the path, from the separate reactants, their complex, or any intermediate that is reached before that rise's top. B3LYP-D4, with estimated thermal terms, judges which minima off the path are so reached. But where such a minimum seemed deep enough to raise the barrier, and its way in lay within about 30 kJ/mol of that top, ωB97M-V at 25 °C settles it for all methods. Every method's barrier is along the path that is lowest by ωB97M-V, which needn't be its own lowest. Rates are Eyring's, with no tunnelling or recrossing. The continuum is that of pure water at 25 °C at every temperature, which is a rough stand-in for a hot or concentrated bath, and its own entropy is counted in the energy. Bringing molecules together costs a gas's entropy here, so a barrier from the separate reactants probably grows too fast with temperature, by roughly 15 kJ/mol in 100 K, and these rates give no reliable activation energy."}, "known_errors": "These calculations missed their check against measurements, in every method. On 31 measured rates of molecules in water, ωB97M-V's barriers are 13 kJ/mol (17%) off on average, which is over a hundredfold in rate. It orders 49 of 53 clearly different pairs of molecules' rates rightly, but its differences are about as far off as the measured ones are large. Against 19 etch rates of Si, Ge and their compounds, each taken as one site's barrier, it's 27 kJ/mol (30%) off, and orders only 16 of 21 clear pairs rightly, so it doesn't predict selectivities. Its 22 activation energies are 30 kJ/mol (51%) too low on average. No molecule tested an oxidation, fluoride's attack on Si, or any bond of Si or Ge but Si–O, and nothing tested HfO₂, ZrO₂, a low-k film or any III–V compound but AlN. For Si–Si and Si–H bonds, ωB97M-V's barriers are 4 kJ/mol (5%) off on average against five etch rates of silicon, in baths with no oxidant. Water's own path also runs in such a bath, so a barrier above water's doesn't mean that this etchant slows the step. In our own tests, three new searches in place of the one, with an earlier and less thorough way of following them up, moved 102 barriers by 4 kJ/mol (6%) on average, 13 of them by over 10, and by at most 26. Converging and vibrating the structures again in a triple-zeta basis on every atom moved 21 smaller cases' barriers by 1.2 kJ/mol (1.4%) on average, and by at most 4. The forces leave out the grid's response. Adding it, on a finer grid, moved 34 structures' free energies by 0.3 kJ/mol on average (0.4% of a typical barrier), and by at most 3.", "separate_reactants": {"about": "The zero of every level is the cluster alone at 1 mol/L, and the etchant together with its waters at 1 mol/L, each in the continuum.", "cluster": {"centre": "Si2", "centre's_charge": 0.91, "centre's_neighbours": [{"atoms": "Si2–Si3", "group": "Si(Ge)(Ge)(Si), which leaves", "length_ang": 2.343, "bond_order": 0.95, "charge": -0.16}, {"atoms": "Si2–O1", "group": "OH", "length_ang": 1.67, "bond_order": 0.75, "charge": -0.91, "hydrogen_bonds_accepted": 0, "angle_from_the_leaving_atom": 111}, {"atoms": "Si2–H8", "group": "H", "length_ang": 1.483, "bond_order": 0.93, "charge": -0.15, "angle_from_the_leaving_atom": 112}, {"atoms": "Si2–H9", "group": "H", "length_ang": 1.49, "bond_order": 0.9, "charge": -0.17, "angle_from_the_leaving_atom": 110}], "highest_filled_eV": -9.358, "lowest_empty_eV": 0.706, "imaginary_modes_counted_as_real_per_cm": ["20i"]}, "etchant_with_its_waters": {"molecules": "OH⁻ + 3 H₂O", "highest_filled_eV": -9.85}}, "mechanism": "direct: no adduct of the new group was found to lie on the path", "lowest_path_found": [{"point": "the reactants' complex", "molecules": "Ge₂Si₃H₁₁O⁻ + 4 H₂O", "free_energy_at_25_C_kJ_per_mol": {"ωB97M-V": -12.2, "PBE0-D3(BJ)": -14.1, "r²SCAN-D4": -15.9, "LC-ωPBE-D3(BJ)": -8.0, "ωB97M-V in C-PCM": -11.5}, "energy_without_thermal_terms_by_ωB97M-V_kJ_per_mol": -83.1, "centre": "Si2", "centre's_charge": 0.91, "centre's_neighbours": [{"atoms": "Si2–Si3", "group": "Si(Ge)(Ge)(Si), which leaves", "length_ang": 2.359, "bond_order": 0.91, "charge": -0.16}, {"atoms": "Si2–O1", "group": "O", "length_ang": 1.614, "bond_order": 0.91, "charge": -1.03, "hydrogen_bonds_accepted": 3, "angle_from_the_leaving_atom": 112}, {"atoms": "Si2–H12", "group": "H", "length_ang": 1.498, "bond_order": 0.88, "charge": -0.19, "angle_from_the_leaving_atom": 108}, {"atoms": "Si2–H13", "group": "H", "length_ang": 1.5, "bond_order": 0.88, "charge": -0.2, "angle_from_the_leaving_atom": 106}], "imaginary_modes_counted_as_real_per_cm": ["24i"]}, {"point": "saddle 1", "what": "Between the two ends of its descents, Si2–O10 forms, Si2–Si3 breaks and H29 moves from O10 to O8.", "unstable_mode_per_cm": "259i", "that_mode_mostly_changes": ["O8–H29", "O10–H29", "Si2–O10"], "free_energy_at_25_C_kJ_per_mol": {"ωB97M-V": 58.8, "PBE0-D3(BJ)": 58.8, "r²SCAN-D4": 51.7, "LC-ωPBE-D3(BJ)": 67.3, "ωB97M-V in C-PCM": 52.0}, "energy_without_thermal_terms_by_ωB97M-V_kJ_per_mol": -9.6, "centre": "Si2", "centre's_charge": 0.98, "centre's_neighbours": [{"atoms": "Si2–Si3", "group": "Si(Ge)(Ge)(Si), which leaves", "length_ang": 2.423, "bond_order": 0.81, "charge": -0.18}, {"atoms": "Si2–O1", "group": "OH", "length_ang": 1.667, "bond_order": 0.74, "charge": -0.93, "hydrogen_bonds_accepted": 0, "angle_from_the_leaving_atom": 101}, {"atoms": "Si2–O10", "group": "OH₂", "length_ang": 2.21, "bond_order": 0.24, "charge": -0.81, "hydrogen_bonds_accepted": 0, "angle_from_the_leaving_atom": 174}, {"atoms": "Si2–H12", "group": "H", "length_ang": 1.485, "bond_order": 0.86, "charge": -0.2, "angle_from_the_leaving_atom": 97}, {"atoms": "Si2–H13", "group": "H", "length_ang": 1.481, "bond_order": 0.9, "charge": -0.18, "angle_from_the_leaving_atom": 98}], "other_changing_bonds": [{"atoms": "O8–H29", "length_ang": 1.356, "bond_order": 0.32}, {"atoms": "O10–H29", "length_ang": 1.107, "bond_order": 0.54}]}, {"point": "intermediate 1", "what": "an intermediate with the bond broken and a new group on the centre", "molecules": "Ge₂Si₂H₉⁻ + SiH₄O₂ + 3 H₂O", "free_energy_at_25_C_kJ_per_mol": {"ωB97M-V": -40.7, "PBE0-D3(BJ)": -32.3, "r²SCAN-D4": -36.2, "LC-ωPBE-D3(BJ)": -10.7, "ωB97M-V in C-PCM": -52.6}, "energy_without_thermal_terms_by_ωB97M-V_kJ_per_mol": -117.5, "centre": "Si2", "centre's_charge": 1.37, "centre's_neighbours": [{"atoms": "Si2–Si3", "group": "Si(Ge)(Ge)(Si), which leaves", "length_ang": 4.141, "bond_order": 0, "charge": -0.41}, {"atoms": "Si2–O1", "group": "OH", "length_ang": 1.64, "bond_order": 0.79, "charge": -0.95, "hydrogen_bonds_accepted": 0, "angle_from_the_leaving_atom": 106}, {"atoms": "Si2–O7", "group": "OH", "length_ang": 1.656, "bond_order": 0.74, "charge": -0.9, "hydrogen_bonds_accepted": 1, "angle_from_the_leaving_atom": 48}, {"atoms": "Si2–H12", "group": "H", "length_ang": 1.483, "bond_order": 0.86, "charge": -0.22, "angle_from_the_leaving_atom": 67}, {"atoms": "Si2–H13", "group": "H", "length_ang": 1.477, "bond_order": 0.89, "charge": -0.19, "angle_from_the_leaving_atom": 146}]}, {"point": "saddle 2", "what": "Between the two ends of its descents, H23 moves from O7 to Si3.", "unstable_mode_per_cm": "1585i", "that_mode_mostly_changes": ["O7–H23", "Si3–H23"], "free_energy_at_25_C_kJ_per_mol": {"ωB97M-V": -17.8, "PBE0-D3(BJ)": -14.4, "r²SCAN-D4": -28.9, "LC-ωPBE-D3(BJ)": 1.7, "ωB97M-V in C-PCM": -25.5}, "energy_without_thermal_terms_by_ωB97M-V_kJ_per_mol": -81.5, "centre": "Si2", "centre's_charge": 1.35, "centre's_neighbours": [{"atoms": "Si2–Si3", "group": "Si(Ge)(Ge)(Si), which leaves", "length_ang": 3.941, "bond_order": 0, "charge": -0.22}, {"atoms": "Si2–O1", "group": "OH", "length_ang": 1.657, "bond_order": 0.74, "charge": -0.96, "hydrogen_bonds_accepted": 0, "angle_from_the_leaving_atom": 106}, {"atoms": "Si2–O7", "group": "OH", "length_ang": 1.621, "bond_order": 0.86, "charge": -1.01, "hydrogen_bonds_accepted": 1, "angle_from_the_leaving_atom": 48}, {"atoms": "Si2–H12", "group": "H", "length_ang": 1.493, "bond_order": 0.84, "charge": -0.24, "angle_from_the_leaving_atom": 68}, {"atoms": "Si2–H13", "group": "H", "length_ang": 1.487, "bond_order": 0.88, "charge": -0.21, "angle_from_the_leaving_atom": 149}], "other_changing_bonds": [{"atoms": "Si3–H23", "length_ang": 1.773, "bond_order": 0.59}, {"atoms": "O7–H23", "length_ang": 1.32, "bond_order": 0.33}]}, {"point": "the products' complex", "molecules": "Ge₂Si₂H₁₀ + SiH₃O₂⁻ + 3 H₂O", "free_energy_at_25_C_kJ_per_mol": {"ωB97M-V": -95.0, "PBE0-D3(BJ)": -71.9, "r²SCAN-D4": -87.9, "LC-ωPBE-D3(BJ)": -79.3, "ωB97M-V in C-PCM": -89.9}, "energy_without_thermal_terms_by_ωB97M-V_kJ_per_mol": -163.8, "centre": "Si2", "centre's_charge": 1.34, "centre's_neighbours": [{"atoms": "Si2–Si3", "group": "SiH(Ge)(Ge)(Si), which leaves", "length_ang": 4.056, "bond_order": 0, "charge": 0.08}, {"atoms": "Si2–O1", "group": "OH", "length_ang": 1.667, "bond_order": 0.72, "charge": -0.95, "hydrogen_bonds_accepted": 0}, {"atoms": "Si2–O7", "group": "O", "length_ang": 1.599, "bond_order": 0.95, "charge": -1.09, "hydrogen_bonds_accepted": 2}, {"atoms": "Si2–H12", "group": "H", "length_ang": 1.498, "bond_order": 0.81, "charge": -0.27}, {"atoms": "Si2–H13", "group": "H", "length_ang": 1.497, "bond_order": 0.84, "charge": -0.24}], "imaginary_modes_counted_as_real_per_cm": ["14i"]}], "barrier": {"at_25_C_kJ_per_mol": {"ωB97M-V": 71.0, "PBE0-D3(BJ)": 73.0, "r²SCAN-D4": 67.6, "LC-ωPBE-D3(BJ)": 75.4, "ωB97M-V in C-PCM": 63.5}, "range_over_the_methods_kJ_per_mol": 11.9, "that_range_as_percent_of_ωB97M-V's_barrier": 17, "by_ωB97M-V_it_runs": "from the reactants' complex to saddle 1", "its_parts_by_ωB97M-V_kJ_per_mol": {"energy_in_a_vacuum": 59.3, "the_continuum": 14.2, "zero_point_energy": -7.7, "thermal_enthalpy": -4.2, "minus_T_times_entropy": 9.4}, "the_same_rise_by_the_structures'_B3LYP-D4_kJ_per_mol": 81.1}, "rates": [{"celsius": 25, "barrier_by_ωB97M-V_kJ_per_mol": 71.0, "log10_of_the_rate_per_second_with_1_mol_per_L_of_etchant": {"ωB97M-V": 0.4, "PBE0-D3(BJ)": 0.0, "r²SCAN-D4": 0.9, "LC-ωPBE-D3(BJ)": -0.4, "ωB97M-V in C-PCM": 1.7}, "log10_of_the_dilute_rate_constant_from_the_separate_reactants_by_ωB97M-V_L_per_mol_s": 2.5}, {"celsius": 80, "barrier_by_ωB97M-V_kJ_per_mol": 72.3, "log10_of_the_rate_per_second_with_1_mol_per_L_of_etchant": {"ωB97M-V": 2.2, "PBE0-D3(BJ)": 1.9, "r²SCAN-D4": 2.7, "LC-ωPBE-D3(BJ)": 1.2, "ωB97M-V in C-PCM": 3.3}}], "net_reaction": {"about": "That bond's reaction with the neutral reagent, between separate molecules in the continuum with no explicit water, each at 1 mol/L but for water, which is pure. Against eight measured equilibria, ωB97M-V's net reactions are 28 kJ/mol (109%) too favourable for the four in which HF replaces a borate's OH, and 6 (47%) off on average for the rest.", "smiles": "O + O[SiH2][Si]([SiH3])([GeH3])[GeH3] >> O[SiH2]O + [SiH3][SiH]([GeH3])[GeH3]", "free_energy_at_25_C_kJ_per_mol": {"ωB97M-V": -103.5, "PBE0-D3(BJ)": -81.3, "r²SCAN-D4": -95.9, "LC-ωPBE-D3(BJ)": -87.3, "CCSD(T)": -98.4, "ωB97M-V in C-PCM": -108.6}, "energy_without_thermal_terms_by_ωB97M-V_kJ_per_mol": -84.4}, "other_saddles_or_held_points": {"about": "These are the structures' own B3LYP-D4 energies, with no thermal terms, above the reactants' complex. None is on the paths above.", "list": [{"between": ["intermediate 1", "an intermediate with the bond broken and a new group on the centre"], "is_a_saddle": true, "energy_kJ_per_mol": 46.7, "changing_bonds_ang": ["O–H 1.43", "O–H 1.06", "O–H 1.27", "O–H 1.16"]}, {"between": ["the products' complex", "an intermediate with the bond broken and a new group on the centre"], "is_a_saddle": true, "energy_kJ_per_mol": 64.2, "changing_bonds_ang": ["O–H 1.03", "O–H 1.19", "O–H 1.22"]}, {"between": ["the reactants' complex", "an intermediate with the bond broken and a new group on the centre"], "is_a_saddle": true, "energy_kJ_per_mol": 100.5, "changing_bonds_ang": ["Si–Si 2.97", "Si–O 1.89"]}]}, "starts_in_the_search": 9046, "series": ["SiH₂(OH) bound to a larger piece of Si or SiGe, in which what changes is the group that leaves", "SiH₂(OH)–Si(SiH₃)(GeH₃)₂ with each etchant"], "structures_ang": {"the separate cluster": ["O 0.926 -2.848 -0.877", "Si 1.531 -1.292 -0.911", "Si -0.009 0.227 -0.011", "Si 0.881 2.394 -0.012", "Ge -2.026 0.162 -1.299", "Ge -0.486 -0.453 2.234", "H 0.564 -3.176 -0.039", "H 1.805 -1.030 -2.345", "H 2.819 -1.220 -0.166", "H 2.142 2.446 0.775", "H -0.087 3.348 0.592", "H 1.176 2.843 -1.399", "H -3.086 1.110 -0.699", "H -1.758 0.593 -2.756", "H -2.608 -1.266 -1.314", "H 0.783 -0.387 3.109", "H -1.008 -1.906 2.251", "H -1.561 0.455 2.867"], "the reactants' complex": ["O -0.486 0.302 -1.736", "Si -0.818 -1.151 -1.116", "Si -0.029 -1.354 1.098", "Si -1.031 -3.160 2.202", "Ge 2.341 -1.661 1.203", "Ge -0.548 0.647 2.303", "O 1.833 1.484 -1.301", "O 0.466 3.847 -0.676", "O -1.915 2.362 -0.890", "O -0.396 0.792 -4.337", "H 0.969 0.987 -1.446", "H -0.228 -2.274 -1.914", "H -2.290 -1.428 -1.063", "H -2.509 -2.989 2.268", "H -0.755 -4.442 1.498", "H -0.525 -3.290 3.596", "H 2.804 -1.996 2.639", "H 2.801 -2.813 0.281", "H 3.096 -0.385 0.766", "H -2.018 1.071 2.073", "H 0.352 1.814 1.845", "H -0.348 0.467 3.825", "H 2.251 1.043 -0.546", "H -0.428 3.438 -0.710", "H 1.056 3.081 -0.857", "H -2.218 2.132 0.001", "H -1.400 1.554 -1.200", "H -0.428 0.592 -3.355", "H 0.401 1.330 -4.451"], "saddle 1": ["O 1.129 1.300 0.787", "Si 0.863 0.865 -0.800", "Si 0.539 -1.524 -0.555", "Si 0.963 -2.656 -2.562", "Ge -1.690 -2.179 0.035", "Ge 1.961 -2.535 1.081", "O -0.746 0.546 2.591", "O -0.835 4.028 0.055", "O -2.315 2.265 1.226", "O 1.036 3.032 -1.199", "H -1.114 -0.343 2.470", "H -0.427 1.152 -1.478", "H 2.083 0.826 -1.639", "H 0.779 -4.130 -2.442", "H 0.057 -2.193 -3.652", "H 2.359 -2.426 -3.032", "H -1.977 -1.998 1.547", "H -2.750 -1.339 -0.718", "H -1.986 -3.665 -0.285", "H 1.834 -4.077 1.140", "H 3.454 -2.222 0.812", "H 1.642 -2.005 2.500", "H 0.529 0.898 1.463", "H -1.745 2.982 0.758", "H -1.359 4.576 -0.546", "H -2.947 2.755 1.772", "H -1.389 1.156 2.137", "H 1.848 3.403 -0.821", "H 0.203 3.508 -0.647"], "intermediate 1": ["O -0.731 0.412 -3.444", "Si -0.477 1.794 -2.598", "Si -0.013 0.634 1.350", "Si -0.298 1.988 3.254", "Ge 0.938 -1.249 2.519", "Ge -2.288 -0.168 1.305", "O 0.854 1.708 -1.615", "O 2.854 -0.150 -2.053", "O -1.070 -1.848 -2.073", "O 1.469 -2.383 -1.260", "H -0.894 -0.434 -2.934", "H -1.651 2.122 -1.754", "H -0.214 2.842 -3.606", "H -0.944 1.354 4.449", "H 1.002 2.529 3.763", "H -1.133 3.196 2.963", "H 0.158 -1.786 3.758", "H 2.373 -0.966 3.050", "H 1.112 -2.509 1.615", "H -2.897 -0.673 2.650", "H -2.503 -1.372 0.336", "H -3.295 0.905 0.797", "H -1.593 -1.679 -1.271", "H 1.997 -1.589 -1.525", "H 0.666 1.411 -0.667", "H 3.070 -0.195 -2.997", "H 1.489 -2.389 -0.289", "H -0.159 -2.066 -1.742", "H 2.176 0.562 -1.979"], "saddle 2": ["O 2.336 1.596 -1.981", "Si 1.184 0.678 -2.739", "Si -1.380 -0.359 0.069", "Si -2.338 1.768 -0.206", "Ge -0.801 -0.291 2.402", "Ge -3.286 -1.823 0.028", "O 0.881 -0.734 -2.003", "O 1.997 1.981 0.682", "O 2.885 -0.416 1.639", "O 2.745 -1.967 -0.583", "H 2.278 1.115 1.076", "H -0.079 1.470 -2.820", "H 1.721 0.481 -4.111", "H -2.953 1.943 -1.554", "H -3.406 2.100 0.784", "H -1.303 2.836 -0.073", "H -0.048 1.012 2.777", "H 0.132 -1.455 2.831", "H -2.026 -0.361 3.353", "H -2.912 -3.286 0.382", "H -3.950 -1.882 -1.373", "H -4.411 -1.419 1.018", "H -0.079 -0.640 -1.103", "H 2.195 1.774 -1.013", "H 1.067 2.080 0.937", "H 2.823 -1.028 0.859", "H 2.267 -0.780 2.292", "H 2.042 -1.529 -1.149", "H 2.421 -2.866 -0.422"], "the products' complex": ["O 1.415 2.393 -0.946", "Si 1.276 1.320 -2.214", "Si -1.197 -0.249 0.591", "Si -1.932 1.973 0.541", "Ge -0.972 -0.934 2.870", "Ge -2.709 -1.670 -0.592", "O 2.151 -0.010 -2.062", "O 0.959 -2.340 -2.465", "O 2.129 1.433 1.544", "O 3.077 -0.759 0.257", "H 1.570 2.042 -0.037", "H -0.177 1.003 -2.386", "H 1.668 2.152 -3.395", "H -1.000 2.867 1.278", "H -2.087 2.482 -0.846", "H -3.260 2.047 1.209", "H 0.051 -0.035 3.601", "H -0.483 -2.395 2.974", "H -2.319 -0.824 3.615", "H -2.159 -3.111 -0.655", "H -2.915 -1.173 -2.038", "H -4.086 -1.710 0.103", "H 0.243 -2.398 -1.815", "H 1.382 -1.441 -2.305", "H 0.137 -0.373 -0.044", "H 2.473 0.572 1.187", "H 1.454 1.189 2.195", "H 2.597 -1.568 0.486", "H 2.713 -0.484 -0.650"]}, "run_times": ["search by a learned potential (OrbMol-v2) plus a model of solvation (29 atoms): 804 s on 32 vCPUs (Intel Xeon).", "convergence of saddles, with the descents to their ends, by B3LYP-D4 in C-PCM water, in PySCF, 6 runs (29 atoms): 737 to 1,383 s each on 16 vCPUs (AMD EPYC, Intel Xeon).", "relaxation of the lowest candidates by B3LYP-D4 in C-PCM water, in PySCF, 3 runs (29 atoms): 620 to 1,096 s each on 16 vCPUs (AMD EPYC, Intel Xeon).", "vibrations by B3LYP-D4 in C-PCM water, in PySCF, 5 runs (29 atoms): 749 to 1,028 s each on 32 vCPUs (AMD EPYC, Intel Xeon).", "search by a learned potential (OrbMol-v2) plus a model of solvation, 3 runs (11 to 18 atoms): 23 to 298 s each on 16 vCPUs (AMD EPYC).", "relaxation of the lowest candidates by B3LYP-D4 in C-PCM water, in PySCF (18 atoms): 351 s on 8 vCPUs (Intel Xeon).", "vibrations by B3LYP-D4 in C-PCM water, in PySCF, 2 runs (14 to 18 atoms): 206 to 360 s each on 16 vCPUs (AMD EPYC).", "relaxation of the lowest candidates by B3LYP-D4 in C-PCM water, in PySCF, 4 runs (3 to 14 atoms): 17 to 108 s each on 4 vCPUs (AMD EPYC).", "vibrations by B3LYP-D4 in C-PCM water, in PySCF, 3 runs (3 to 11 atoms): 7 to 101 s each on 4 vCPUs (AMD EPYC).", "search by a learned potential (OrbMol-v2) plus a model of solvation, 2 runs (3 to 7 atoms): 10 to 135 s each on 4 vCPUs (AMD EPYC).", "def2-TZVPD single points in PySCF, in four functionals in SMD water, and in ωB97M-V also in C-PCM and a vacuum, 5 runs (29 atoms): 535 to 707 s each on 8 vCPUs (AMD EPYC).", "def2-TZVPD single points in PySCF, in four functionals in SMD water, and in ωB97M-V also in C-PCM and a vacuum, 5 runs (3 to 18 atoms): 18 to 331 s each on 4 vCPUs (AMD EPYC, Intel Xeon)."]}